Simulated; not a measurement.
{"formula": "ScZrCoRu", "space_group": "P4mm", "property": "relaxed structure and formation energy", "method": {"name": "r²SCAN", "program": "dft", "known_error": "On magnetic metals in our tests, it missed measured formation enthalpies by 0.08 eV per atom and volumes by 2% on average. Its competing phases and elements may have used any of our builds. Put on one zero, their energies agreed within 0.13 meV per atom in nine of ten, but about one magnetic run in fifty ended in another state."}, "notes": ["A learned potential took the relaxation's first steps, and DFT finished it. No distortion of lower symmetry was looked for, except any that an order of spins or orbitals brings, so the crystal may be unstable against one.", "The hull is built from a list of measured and predicted phases of these elements, in the same method. Most of those were relaxed by a learned potential and then loosely by DFT, which in a few left the potential's cell as it was.", "In our tests the cohesive energies of 22 transition metals missed by 0.4 eV per atom on average, and a compound carries its elements' errors in proportion.", "The states at the Fermi level are averaged over about 0.1 eV.", "Our list of phases has no other structure of this formula, so none was compared.", "r²SCAN puts the magnetic metals Cr, Fe and Co too low in energy beside many of their compounds, so one that has been made can seem unstable, most of all where that element is among its competing phases. In our tests, the formation energies of CoSb, Co₂P, Zr₂Co, HfCo₂, FeGe, FeSi and Cr₃Si lay about 0.1 to 0.2 eV per atom above measured ones, but those of Pt's alloys with Cr or Fe (CrPt₃, FePt, FePt₃ and Fe₃Pt) lay about as far below.", "r²SCAN can give a metal moments that are too large, or that the real one lacks, and can choose the wrong order."], "structure": {"cell": {"a": 3.21, "c": 6.405}, "sites": [["Sc", "1a", 0, 0, 0], ["Zr", "1a", 0, 0, 0.497], ["Co", "1b", 0.5, 0.5, 0.2531], ["Ru", "1b", 0.5, 0.5, 0.7443]], "relaxed_in": "r²SCAN", "before_relaxation": {"source": "a calculated one from the Alexandria database", "space_group": "P4mm", "cell": {"a": 3.224, "c": 6.327}, "sites": [["Sc", "1a", 0, 0, 0], ["Zr", "1a", 0, 0, 0.4904], ["Co", "1b", 0.5, 0.5, 0.2523], ["Ru", "1b", 0.5, 0.5, 0.7447]]}}, "values": {"formation_energy_eV_per_atom": -0.519, "energy_above_hull_meV_per_atom": 13, "cohesive_energy_eV_per_atom": 5.7, "band_gap_eV": 0.0, "states_at_fermi_level_per_eV_per_atom": 0.36, "unenhanced_sommerfeld_coefficient_mJ_per_K2_per_mol_of_atoms": 0.84, "density_g_per_cm3": 7.45, "volume_Å3_per_atom": 16.5, "magnetic_order": "ferromagnetic", "kind_of_order_is_decided_in_this_method": true, "net_moment_μB_per_formula_unit": 0.42, "dimensions_of_bonding": 3, "is_polar": true, "nearest_neighbours_Å": {"Zr–Co": 2.76, "Zr–Ru": 2.77, "Sc–Co": 2.79}, "neighbours": {"Sc": "4 Co at 2.79 Å, 4 Ru at 2.80 Å, 2 Zr at 3.18 and 3.22 Å and 4 Sc at 3.21 Å", "Zr": "4 Co at 2.76 Å, 4 Ru at 2.77 Å, 2 Sc at 3.18 and 3.22 Å and 4 Zr at 3.21 Å", "Co": "4 Zr at 2.76 Å, 4 Sc at 2.79 Å, 2 Ru at 3.15 and 3.26 Å and 4 Co at 3.21 Å", "Ru": "4 Zr at 2.77 Å, 4 Sc at 2.80 Å, 2 Co at 3.15 and 3.26 Å and 4 Ru at 3.21 Å"}, "lowest_mixture_of_other_formulas": [{"formula": "Sc2ZrCo3", "space_group": "P-3m1", "share_of_atoms": 0.5, "formation_energy_eV_per_atom": -0.333, "structure_is_from": "Alexandria"}, {"formula": "ScZr2Ru3", "space_group": "P-3m1", "share_of_atoms": 0.5, "formation_energy_eV_per_atom": -0.73, "structure_is_from": "Alexandria"}], "energy_above_that_mixture_meV_per_atom": 13}, "notes_on_the_results": {"notes": ["The formation energy is relative to hcp Sc (ferromagnetic in r²SCAN, unlike the real metal; the moments lower that metal by about 40 meV per Sc atom), ω-Zr (lower in r²SCAN than its usual form), ferromagnetic fcc Co (lower in r²SCAN than its usual form) and hcp Ru."]}, "run_times": {"relaxation_and_ground_state": ["The learned potential PET-OMat, first guess at the structure, which DFT may not use (4 atoms): 8 s on 4 vCPUs (Intel Xeon).", "r²SCAN single point, 10 runs: from 7 s (4 atoms, 486 k-points, light settings) to 41 s (16 atoms, 128 k-points, spin-polarised, light settings) on 4 vCPUs (AMD EPYC), summing to 3.1 min.", "r²SCAN single point, 2 runs (spin-polarised): 14 s (8 atoms, 1,800 k-points) and 49 s (16 atoms, 900 k-points) on 16 vCPUs (AMD EPYC).", "r²SCAN relaxation (4 atoms, 576 k-points, spin-polarised, 6 steps): 21 s on 4 vCPUs (AMD EPYC).", "r²SCAN relaxation, 4 runs (spin-polarised, 5 steps): from 15 s (8 atoms, 256 k-points) to 28 s (4 atoms, 3,600 k-points) on 16 vCPUs (AMD EPYC), summing to 89 s.", "r²SCAN single point with band energies (4 atoms, 3,600 k-points, bands at 288 k-points, spin-polarised): 16 s on 16 vCPUs (AMD EPYC).", "Together these used 59 vCPU-minutes."]}}